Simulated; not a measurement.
{"formula": "K2NaInSb2", "space_group": "Cmce", "property": "surface energy and band edges", "of": {"face": "(1 3 0)", "termination": "K, with Sb at 1.02 Å, K at 1.27 Å, NaIn at 2.00 Å, Sb at 2.29 Å, K at 2.54 Å and Sb at 2.97 Å beneath it as cut"}, "method": {"name": "r²SCAN+rVV10 on a slab, with HSE06 for the band edges that are marked so", "program": "dft", "known_error": "In our tests on ten faces, ionisation energies were on average 0.4 eV off in HSE06 and 0.8 in r²SCAN, and up to 1.1 and 1.7 too low (MgO), and seven faces' affinities 0.3 and 0.4 eV off on average, and up to 0.9 and 1.2; the surface energy is untested."}, "notes": ["The cut isn't flat, but goes round some atoms.", "The slab is bare and stoichiometric. A learned potential (PET-OMat) chose its cut and starting positions, from which r²SCAN+rVV10 relaxed it, with its middle held. A reconstruction may have been missed.", "The remaining notes are on the crystal's structure and ground state.", "Without spin–orbit coupling, a narrow gap in r²SCAN+rVV10 of a compound of Sb, Te, Hg or Tl can be too wide as well as too narrow.", "With spin–orbit coupling a gap in r²SCAN+rVV10 is usually too narrow, so it needn't be nearer the real one than the gap without."], "caution": "The crystal's structure or ground state is in some doubt; see the notes after the results.", "structure": {"cell": {"a": 13.997, "b": 16.33, "c": 6.987}, "sites": [["K", "8e", 0.25, 0.1728, 0.25], ["K", "8f", 0, 0.173, 0.7201], ["Na", "8d", 0.3815, 0, 0], ["In", "8d", 0.1326, 0, 0], ["Sb", "8e", 0.25, 0.3941, 0.25], ["Sb", "8f", 0, 0.1058, 0.2059]], "relaxed_in": "r²SCAN+rVV10", "starting_structure": "a calculated one from the Materials Project", "slab": {"atoms": 96, "thickness_A": 20.3, "surface_cell": {"a": 6.99, "b": 22.53, "gamma": 90.0}}}, "values": {"surface_energy_J_per_m2": 0.36, "ionisation_energy_eV": 2.92, "electron_affinity_eV": 1.84, "ionisation_energy_hse06_eV": 3.03, "electron_affinity_hse06_eV": 1.76, "gap_at_face_eV": 1.08, "tensile_surface_stress_averaged_over_directions_N_per_m": 0.2, "outer_atoms_move_out_from_slab_middle_A": {"K": -0.13}}, "ground_state": {"method": "r²SCAN+rVV10", "program": "dft", "energy_above_hull_meV_per_atom": 0, "magnetic_order": "none"}, "notes_on_the_results": {"notes": ["The cut breaks 8.9 K–Sb (3.61 to 3.68 Å), 1.3 In–Sb (2.91 Å) and 1.3 Na–Sb (3.16 Å) bonds per nm², besides 12.7 K–K (4.30 to 4.32 Å), 1.3 K–In (3.90 Å), 1.3 K–Na (3.62 Å) and 0.6 Na–Na (3.32 Å) contacts, for the two new faces together.", "The values leave out spin–orbit coupling, which takes the crystal's gap from 1.08 to 0.93 eV, and can move both band edges.", "Another cut of this face gives 0.36 J/m².", "The remaining notes are on the crystal's structure and ground state.", "The ground state's band edges weren't searched for again with spin–orbit coupling, so its gap with that may be too wide."]}, "run_times": {"this_property": ["The learned potential PET-OMat, first guess at the structure, which DFT may not use (24 atoms): 7 s on 4 vCPUs (Intel Xeon).", "The learned potential PET-OMat, screening and relaxations of candidate slabs, 3 runs (at most 128 atoms): from 49 s (1 face) to 5.4 min (13 faces) on 16 vCPUs (AMD EPYC), summing to 7.5 min.", "r²SCAN+rVV10 relaxation in a fixed cell (48 atoms, 6 k-points, cell with vacuum, 4 steps): 2.9 min on 4 vCPUs (Intel Xeon Platinum 8223CL).", "r²SCAN+rVV10 relaxation in a fixed cell, 9 runs (cell with vacuum): from 15 s (24 atoms, 6 k-points, 5 steps) to 93 s (96 atoms, 3 k-points, 6 steps) on 16 vCPUs, summing to 8.7 min.", "r²SCAN+rVV10 single point, 6 runs: from 19 s (24 atoms, 18 k-points) to 97 s (48 atoms, 6 k-points, cell with vacuum) on 4 vCPUs (Intel Xeon), summing to 3.7 min.", "r²SCAN+rVV10 single point, 13 runs: from 9 s (24 atoms, 6 k-points, cell with vacuum) to 52 s (48 atoms, 15 k-points, cell with vacuum) on 16 vCPUs, summing to 7.0 min.", "r²SCAN+rVV10 single point with band energies, 6 runs: from 9 s (24 atoms, 24 k-points, bands at 1 k-point) to 3.5 min (96 atoms, 3 k-points, bands at 10 k-points, cell with vacuum) on 16 vCPUs, summing to 11 min.", "r²SCAN+rVV10 single point with band energies (24 atoms, 12 k-points, bands at 1 k-point): 16 s on 4 vCPUs (Intel Xeon).", "HSE06 single point with band energies (24 atoms, 12 k-points, bands at 4 k-points): 35 s on 32 vCPUs (AMD EPYC).", "HSE06 single point, 5 runs (cell with vacuum): from 61 s (24 atoms, 6 k-points) to 5.1 min (72 atoms, 2 k-points) on 16 vCPUs, summing to 14 min.", "Together these used 13 vCPU-hours.", "These runs were for 5 cuts of its faces together."]}}